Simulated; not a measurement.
{"formula": "C11H10MoNO4Pt", "space_group": "P-1", "property": "relaxed structure and formation energy", "method": {"name": "r²SCAN+rVV10", "program": "dft", "known_error": "On molecular and organic crystals with hydrogen in our tests, none with a Hubbard U, it put 14 formation energies 0.1 eV per atom below their measured enthalpies, and made volumes 5% too small, on average. Its competing phases and elements may have used any of our builds. Put on one zero, their energies agreed within 0.13 meV per atom in nine of ten, but about one magnetic run in fifty ended in another state."}, "notes": ["The values with spin–orbit coupling rest on a further run, with no atom moved. All the others leave it out.", "The hull is built from a list of measured and predicted phases of these elements, in the same method. Most of those were relaxed by a learned potential and then loosely by DFT, which in a few left the potential's cell as it was.", "In our tests the cohesive energies of 22 transition metals missed by 0.4 eV per atom on average, and a compound carries its elements' errors in proportion.", "The formation energy leaves out zero-point energy, which matters with so much hydrogen.", "The cohesive energy is relative to free atoms, and not to free molecules.", "An organic compound can lie far above the hull and still keep, since its bonds change only over high barriers.", "The groups are judged by their atoms' distances, and leave out bonds to metals.", "A label such as H1 counts that element's sites, in the structure's order.", "Our list of phases has no other structure of this formula, so none was compared."], "caution": "Some of these results are doubtful; see the notes after them.", "values": {"formation_energy_eV_per_atom": -0.26, "energy_above_hull_meV_per_atom": 295, "cohesive_energy_eV_per_atom": 5.13, "band_gap_eV": 1.86, "gap_is_direct": false, "least_direct_gap_eV": 1.88, "density_g_per_cm3": 2.87, "volume_Å3_per_atom": 10.57, "magnetic_order": "none", "formation_energy_with_spin_orbit_eV_per_atom": -0.258, "band_gap_with_spin_orbit_eV": 1.87, "least_direct_gap_with_spin_orbit_eV": 1.88, "covalent_groups_of_non_metals_per_formula_unit": {"C7H10N": 1, "CO": 4}, "dimensions_of_bonding": 0, "is_polar": false, "nearest_neighbours_Å": {"H–C": 1.08, "C–O": 1.15, "N–C": 1.34, "Pt–C": 1.85, "Mo–C": 1.99}, "neighbours": {"N": "3 C (1 at 1.34 and 2 at 1.45 Å)", "H1, H2, H3, H4, H5, H6, H7, H8, H9 and H10": "1 C at 1.08 to 1.10 Å", "Mo": "8 C (3 at 1.99 to 2.02 and 5 at 2.28 to 2.55 Å) and 2 Pt at 2.73 and 2.88 Å", "Pt": "3 C (1 at 1.85, 1 at 2.23 and 1 at 2.38 Å), 2 Mo at 2.73 and 2.88 Å and 1 Pt at 2.74 Å [2 more C at 3.01 to 3.03 Å]", "C1": "1 O at 1.15 Å and 1 Mo at 1.99 Å (O–C–Mo 178°)", "C2": "1 N at 1.34 Å and 2 C at 1.43 and 1.44 Å", "C3, C5, C9 and C10": "1 H at 1.08 Å, 2 C at 1.42 to 1.44 Å (C–C–C 108°) and 1 Mo at 2.28 to 2.40 Å", "C4 and C7": "3 H at 1.09 to 1.10 Å and 1 N at 1.45 Å", "C6 and C11": "1 O at 1.17 Å, 1 Mo at 1.99 to 2.02 Å and 1 Pt at 2.23 to 2.38 Å", "C8": "1 O at 1.16 Å and 1 Pt at 1.85 Å (O–C–Pt 179°)", "O1, O2, O3 and O4": "1 C at 1.15 to 1.17 Å"}, "lowest_mixture_of_other_formulas": [{"formula": "C", "share_of_atoms": 0.362}, {"formula": "(NH4)2MoO4", "space_group": "P2_1/c", "share_of_atoms": 0.268, "formation_energy_eV_per_atom": -1.036, "structure_is_from": "the Materials Project"}, {"formula": "CH4", "space_group": "I-43m", "share_of_atoms": 0.156, "formation_energy_eV_per_atom": -0.258, "structure_is_from": "the Materials Project"}, {"formula": "H2O", "space_group": "R-3", "share_of_atoms": 0.134, "formation_energy_eV_per_atom": -1.067, "structure_is_from": "the Materials Project"}, {"formula": "MoO2", "space_group": "P2_1/c", "share_of_atoms": 0.04, "formation_energy_eV_per_atom": -2.156, "structure_is_from": "the Materials Project"}, {"formula": "MoPt8", "space_group": "I4/mmm", "share_of_atoms": 0.04, "formation_energy_eV_per_atom": -0.195, "structure_is_from": "Alexandria"}], "energy_above_that_mixture_meV_per_atom": 295}, "structure": {"cell": {"a": 7.988, "b": 8.534, "c": 9.824, "alpha": 76.58, "beta": 68.18, "gamma": 74.18}, "sites": [["N", "2i", 0.1169, 0.0601, 0.0961], ["H", "2i", 0.0672, 0.8224, 0.186], ["H", "2i", 0.0444, 0.6071, 1.0052], ["H", "2i", 0.153, 0.9061, 0.2904], ["H", "2i", 0.2178, 0.0454, 0.7123], ["H", "2i", 0.2257, 0.2591, 0.9539], ["H", "2i", 0.3007, 0.8393, 0.1197], ["H", "2i", 0.3132, 0.1778, 0.1038], ["H", "2i", 0.3817, 0.0691, 0.9505], ["H", "2i", 0.407, 0.5548, 0.923], ["H", "2i", 0.5177, 0.8288, 0.74], ["Mo", "2i", 0.2692, 0.6879, 0.6663], ["Pt", "2i", 0.373, 0.5248, 0.4306], ["C", "2i", 0.0413, 0.7777, 0.6111], ["C", "2i", 0.0595, 0.8583, 0.8718], ["C", "2i", 0.1267, 0.6915, 0.9279], ["C", "2i", 0.1606, 0.8984, 0.1786], ["C", "2i", 0.2187, 0.9236, 0.7751], ["C", "2i", 0.2226, 0.465, 0.6713], ["C", "2i", 0.2672, 0.1469, 0.023], ["C", "2i", 0.2804, 0.4915, 0.2952], ["C", "2i", 0.3212, 0.6647, 0.8858], ["C", "2i", 0.3789, 0.8082, 0.7911], ["C", "2i", 0.397, 0.7859, 0.4604], ["O", "2i", 0.0907, 0.1661, 0.4194], ["O", "2i", 0.1693, 0.3417, 0.7132], ["O", "2i", 0.2248, 0.4672, 0.2107], ["O", "2i", 0.4636, 0.8699, 0.3524]], "relaxed_in": "r²SCAN+rVV10", "before_relaxation": {"source": "a measured one from the Crystallography Open Database", "space_group": "P-1", "cell": {"a": 8.158, "b": 8.625, "c": 9.996, "alpha": 78.12, "beta": 67.79, "gamma": 74.37}, "sites": [["N", "2i", 0.1096, 0.0626, 0.1068], ["H", "2i", 0.0515, 0.8496, 0.2147], ["H", "2i", 0.0553, 0.621, 0.9774], ["H", "2i", 0.1642, 0.9225, 0.2782], ["H", "2i", 0.2241, 0.0196, 0.714], ["H", "2i", 0.2241, 0.2369, 0.9629], ["H", "2i", 0.2634, 0.8409, 0.13], ["H", "2i", 0.2699, 0.202, 0.1099], ["H", "2i", 0.3682, 0.0777, 0.9903], ["H", "2i", 0.3974, 0.5739, 0.9119], ["H", "2i", 0.4982, 0.8224, 0.7525], ["Mo", "2i", 0.2729, 0.6865, 0.669], ["Pt", "2i", 0.3811, 0.5209, 0.4327], ["C", "2i", 0.0522, 0.7674, 0.6072], ["C", "2i", 0.0656, 0.8578, 0.8656], ["C", "2i", 0.1287, 0.6969, 0.9225], ["C", "2i", 0.1505, 0.9061, 0.1891], ["C", "2i", 0.2231, 0.9197, 0.7756], ["C", "2i", 0.2292, 0.4617, 0.6791], ["C", "2i", 0.2549, 0.1522, 0.0367], ["C", "2i", 0.2817, 0.5002, 0.2988], ["C", "2i", 0.3212, 0.6687, 0.8831], ["C", "2i", 0.3771, 0.8071, 0.7937], ["C", "2i", 0.3991, 0.7877, 0.4686], ["O", "2i", 0.076, 0.1827, 0.4209], ["O", "2i", 0.1787, 0.3417, 0.7179], ["O", "2i", 0.2223, 0.4838, 0.2188], ["O", "2i", 0.4627, 0.8711, 0.3652]]}}, "measured": ["Measured at 173 K: a = 8.158 Å, b = 8.625 Å, c = 9.996 Å, α = 78.12°, β = 67.79° and γ = 74.37° (Croizat et al., Inorganic Chemistry, 2006; COD 4332395). The relaxed volume is 5.0% smaller. In the measured cell, the relaxed fractional coordinates put every atom but H within 0.18 Å of its measured place, and every H within 0.39 Å. A measured place of H is often rough, above all where it was found with X-rays, which hardly see H and put it too near the atom that it is bonded to. One C atom's nearest O in the measured crystal lies at 1.13 Å, and in the relaxed one those two lie 1.15 Å apart. Either the calculation or the measurement may be at fault, since published coordinates are often much less sure than the cell."], "notes_on_the_results": {"notes": ["DFT reaches this structure both by itself and after a learned potential has taken the relaxation's first steps. No distortion of lower symmetry was looked for, except any that an order of spins or orbitals brings, so the crystal may be unstable against one.", "The strongest bonds, judged by their lengths, form separate Mo₂Pt₂C₂₂O₈N₂H₂₀ groups, and the shortest contact between those is H–H at 2.17 Å. Between atoms other than H it is O–O at 3.02 Å.", "The formation energy is relative to N₂ molecules, H₂ molecules, bcc Mo, fcc Pt, graphite and O₂ molecules.", "No moments survive from a start with parallel spins.", "The band gap is indirect, from a point near k = (0.33, 0, 0.5) to the zone-boundary point k = (0, 0, 0.5). At their nearest, the two edges' k-points lie 0.29 Å⁻¹ apart. The least direct gap lies at the zone-boundary point k = (0, 0, 0.5). Here k is in the reciprocal axes of the conventional cell.", "In our tests on crystals of molecules, so narrow a gap in r²SCAN+rVV10 was typically 25 to 40% narrower than HSE06's."]}, "run_times": {"relaxation_and_ground_state": ["The learned potential PET-MAD, first guess at the structure, which DFT may not use (56 atoms): 42 s on 4 vCPUs (AMD EPYC).", "r²SCAN+rVV10 single point, 3 runs (56 atoms): from 7 s (12 k-points) to 22 s (18 k-points, spin-polarised) on 16 vCPUs, summing to 43 s.", "r²SCAN+rVV10 relaxation, 4 runs (56 atoms): from 13 s (18 k-points, 2 steps) to 53 s (12 k-points, 12 steps) on 16 vCPUs (Intel Xeon), summing to 2.7 min.", "r²SCAN+rVV10 single point with band energies, 2 runs (56 atoms, 18 k-points): 30 s (bands at 44 k-points) and 71 s (bands at 93 k-points) on 16 vCPUs (Intel Xeon).", "r²SCAN+rVV10+SOC single point with band energies (56 atoms, 12 k-points, bands at 14 k-points): 54 s on 16 vCPUs (Intel Xeon).", "Together these used 98 vCPU-minutes."]}}